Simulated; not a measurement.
{"formula": "AcOI", "space_group": "P4/nmm", "property": "Bader charges", "method": {"name": "r²SCAN+rVV10, with Bader's analysis of the density", "program": "our DFT code", "known_error": "In our tests on over 100 crystals, our DFT code's and VASP's mean charges of an element differed by 0.01 e in the median, and by about 0.3 e at most, in perchlorates, where our DFT code's match a calculation with all the electrons."}, "notes": ["A Bader charge is not an oxidation state: in a salt it's usually smaller, and in an alloy it also counts how the atoms share the space.", "Our own script averages the atoms' charges, and gives any maximum of the density on a bond between two like atoms of a non-metal or metalloid to those atoms.", "The values leave out spin–orbit coupling.", "The remaining notes are on the crystal's structure and ground state.", "The gap in r²SCAN+rVV10 is typically 20 to 30% too narrow, by our tests.", "With spin–orbit coupling a gap in r²SCAN+rVV10 is usually too narrow, so it needn't be nearer the real one than the gap without."], "structure": {"origin_choice": 2, "cell": {"a": 4.304, "c": 9.017}, "sites": [["Ac", "2c", 0.25, 0.25, 0.1374], ["O", "2a", 0.75, 0.25, 0], ["I", "2c", 0.25, 0.25, 0.6569]], "relaxed_in": "r²SCAN+rVV10", "starting_structure": "a calculated one from the Alexandria database"}, "values": {"mean_charges_e": {"Ac": 2.19, "O": -1.45, "I": -0.74}, "mean_basin_volumes_Å3": {"Ac": 23.4, "O": 14.4, "I": 45.7}}, "ground_state": {"method": "r²SCAN+rVV10", "program": "our DFT code", "energy_above_hull_meV_per_atom": 0, "magnetic_order": "none"}, "run_times": {"this_property": ["Our DFT code, r²SCAN+rVV10 single point with Bader charges (6 atoms, 216 k-points): 23 s on 4 vCPUs (Intel Xeon)."]}}